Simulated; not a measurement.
{"formula": "CrO(SO4)", "space_group": "Pnma", "property": "electric field gradients and quadrupole couplings", "method": {"name": "r²SCAN+U (U = 1 eV on Cr)", "program": "dft", "known_error": "In our tests on 74 crystals, none a known magnet or with a U, 83 quadrupole couplings lay typically 10% from the measured ones, but small ones can be far off, and in four salts with nearly degenerate d orbitals Fe's Mössbauer splittings were mostly 1.6 to 3 times too large."}, "notes": ["The gradients are for atoms at rest. Vzz is the tensor's principal value of largest size. A coupling is the size of eQVzz/h, for the isotope's tabulated quadrupole moment Q (Stone, IAEA, INDC(NDS)-0833, 2021). A site's number counts its element's sites in the structure's order.", "The gradients are those of the magnetic state, whose order, uneven filling of the orbitals or slight distortion can give a site a gradient or an asymmetry that the structure's symmetry forbids. Where it makes a site's atoms differ, the largest is given. An NQR line leaves out the hyperfine field of that order, which would split it.", "The remaining notes are on the crystal's structure and ground state.", "r²SCAN+U can choose the wrong magnetic order, or give one to a crystal that really has none."], "caution": "Some of these results are doubtful; see the notes after them.", "values": {"sites": {"Cr": {"Vzz_1e21_V_per_m2": -10.2, "asymmetry": 0.04, "isotope": "53Cr", "quadrupole_coupling_size_MHz": 37.1, "highest_NQR_line_MHz": 18.5}, "S": {"Vzz_1e21_V_per_m2": 1.22, "asymmetry": 0.73, "isotope": "33S", "quadrupole_coupling_size_MHz": 2.05, "highest_NQR_line_MHz": 1.11}, "O1": {"Vzz_1e21_V_per_m2": 14.6, "asymmetry": 0.18, "Vzz_axis": "towards a neighbouring S", "isotope": "17O", "quadrupole_coupling_size_MHz": 9.03, "highest_NQR_line_MHz": 2.69}, "O2": {"Vzz_1e21_V_per_m2": 14.4, "asymmetry": 0.19, "Vzz_axis": "towards a neighbouring S", "isotope": "17O", "quadrupole_coupling_size_MHz": 8.92, "highest_NQR_line_MHz": 2.66}, "O3": {"Vzz_1e21_V_per_m2": -1.18, "asymmetry": 0.08, "Vzz_axis": "at 69° to its shortest bond (to Cr)", "isotope": "17O", "quadrupole_coupling_size_MHz": 0.732, "highest_NQR_line_MHz": 0.219}, "O4": {"Vzz_1e21_V_per_m2": 14.9, "asymmetry": 0.24, "Vzz_axis": "towards a neighbouring S", "isotope": "17O", "quadrupole_coupling_size_MHz": 9.25, "highest_NQR_line_MHz": 2.74}}}, "structure": {"cell": {"a": 6.927, "b": 6.264, "c": 7.217}, "sites": [["Cr", "4c", 0.126, 0.25, 0.2449], ["S", "4c", 0.3725, 0.25, 0.6292], ["O", "4c", 0.0528, 0.25, 0.9828], ["O", "4c", 0.1981, 0.25, 0.5127], ["O", "4c", 0.377, 0.25, 0.1925], ["O", "8d", 0.1267, 0.5647, 0.2542]], "relaxed_in": "r²SCAN+U (U = 1 eV on Cr)", "starting_structure": "a guess, made by putting other elements into another crystal's structure, and relaxing or resizing it with learned potentials"}, "ground_state": {"method": "r²SCAN+U", "program": "dft", "energy_above_hull_meV_per_atom": 63, "magnetic_order": "antiferromagnetic", "kind_of_order_is_decided_in_this_method": false}, "notes_on_the_results": {"notes": ["By Löwdin's projections, O1's p orbital along the axis of Vzz holds 1.44 electrons, and the two across it 1.78 each on average; O2's p orbital along the axis of Vzz holds 1.44 electrons, and the two across it 1.77 each on average; O4's p orbital along the axis of Vzz holds 1.43 electrons, and the two across it 1.77 each on average. These counts move charge from anions to cations, so they compare only between sites with like neighbours, and to about 0.03 electron. In our tests such counts followed large changes of a gradient, but not always those of about 10%.", "At Cr and S, a coarser mesh of k-points may change the gradient by up to a quarter, or by 0.04 × 10²¹ V/m² where it is small.", "The remaining notes are on the crystal's structure and ground state.", "The magnetic order is undecided, since the lowest states are too close to rank with confidence.", "The electrons with a U may settle in several states, and this is the lowest that a search found in this cell.", "The crystal comes out as a metal with its U, which suits insulators: a U favours moments, and an order of charges or orbitals that would open a gap can be missed."]}, "run_times": {"this_property": ["r²SCAN+U single point with electric field gradients, 2 runs (56 atoms, spin-polarised): 1.7 min (90 k-points) and 1.8 min (150 k-points) on 16 vCPUs (AMD EPYC).", "r²SCAN+U single point (56 atoms, 144 k-points, spin-polarised): 3.8 min on 16 vCPUs (AMD EPYC).", "Together these used 1.9 vCPU-hours."]}}